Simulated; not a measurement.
{"formula": "Ru0.75Cr0.25Si", "space_group": "P2_13", "property": "random alloy", "of": {"alloy": "Ru1-xCrxSi", "x": 0.25}, "method": {"name": "r²SCAN on a special quasirandom cell of 64 atoms, at 0 K and without the entropy of mixing", "program": "The DFT code, and icet 4.0 for the arrangement", "known_error": "We have no test on such alloys, and in our tests on eight alloys of two metals, the mixing energy missed the measured or fitted one by 17 meV per atom on average, and by 48 in Cu–Au."}, "notes": ["In our tests on metals, r²SCAN made strong magnets' moments 14% too large on average, and gave moments to many that have no magnetic order, which can also shift a mixing energy.", "The formation energy is relative to hcp Ru, antiferromagnetic bcc Cr and diamond Si.", "r²SCAN puts the magnetic metals Cr, Fe and Co too low in energy beside many of their compounds, so one that has been made can seem unstable, most of all where that element is among its competing phases. In our tests, the formation energies of CoSb, Co₂P, Zr₂Co, HfCo₂, FeGe, FeSi and Cr₃Si lay about 0.1 to 0.2 eV per atom above measured ones, but those of Pt's alloys with Cr or Fe (CrPt₃, FePt, FePt₃ and Fe₃Pt) lay about as far below."], "values": {"mixing_energy_meV_per_atom": -15.9, "interaction_parameter_eV_per_shared_site": -0.169, "formation_energy_eV_per_atom": -0.553, "net_spin_moment_μB_per_atom": null, "mean_sizes_of_spin_moments_in_atomic_spheres_μB": {"Ru": 0.05, "Cr": 2.0}, "density_g_per_cm3": 7.52, "volume_Å3_per_atom": 12.9, "volume_above_vegards_law_percent": 0.4}, "structure": {"cell": {"a": 4.69}, "sites": [[{"Ru": 0.75, "Cr": 0.25}, "4a", 0.1155, 0.1155, 0.1155], ["Si", "4a", 0.409, 0.409, 0.409]], "relaxed_in": "r²SCAN", "starting_structure": "one between the relaxed RuSi and CrSi, both begun in the structure of RuSi, which is a calculated one from the Materials Project"}, "ground_state": {"method": "r²SCAN", "program": "dft", "energy_above_hull_meV_per_atom": 9}, "notes_on_the_results": {"notes": ["The cell has no gap in r²SCAN, so HSE06 wasn't run.", "Among measured and predicted phases the hull is of RuSi (P2_13), Ru2Si3 (Pbcn) and Cr5Si3 (P6_3/mcm), and lies 25 meV per atom below the end members in this structure, from which the mixing energy is taken.", "The mixing energy takes the end members on the cell's own k-points, and would be −15.8 meV per atom with them on their usual meshes. In our tests on small cells of metals, the k-points left errors of up to 4 meV per atom in the mixing energy.", "The cell's spins were started in the ferrimagnetic order that was found for CrSi. No other start was tried, so a lower state may exist, and a real alloy's spins may be disordered. The mixing energy is taken from each end member's own lowest state, which for RuSi has no moments.", "The cell's net moment of 0.10 μB per atom doesn't count as a value, since it depends on how this one arrangement shares the atoms between the two directions of spin.", "The structure is the supercell's average, in RuSi's symmetry, and the atoms lie up to 0.14 Å from its sites. A learned potential took the relaxation's first steps, and DFT finished it.", "The Cr₅Si₃ on the hull lies 29 meV per atom below a measured form, which is in space group I4/mcm (COD 1527284)."]}, "run_times": {"this_property": ["r²SCAN single point, 4 runs (8 atoms): from 2 s (108 k-points, light settings) to 4 s (432 k-points) on 4 vCPUs (AMD EPYC), summing to 13 s.", "r²SCAN relaxation (8 atoms, 250 k-points, 4 steps): 4 s on 4 vCPUs (AMD EPYC).", "r²SCAN single point with band energies, 3 runs (8 atoms, 250 k-points): from 4 s (bands at 42 k-points) to 6 s (bands at 71 k-points) on 4 vCPUs (AMD EPYC), summing to 14 s.", "The learned potential PET-OMat, first guess at the structure, which DFT may not use (8 atoms): 10 s on 4 vCPUs (AMD EPYC).", "r²SCAN single point, 9 runs (8 atoms): from 10 s (432 k-points, light settings) to 26 s (1,024 k-points, spin-polarised) on 4 vCPUs (Intel Xeon), summing to 2.6 min.", "r²SCAN single point, 18 runs: from 10 s (16 atoms, 6×6×6 k-mesh, spin-polarised, light settings) to 17 min (64 atoms, 150 k-points, spin-polarised) on 16 vCPUs (Intel Xeon), summing to 25 min.", "r²SCAN relaxation, 9 runs (spin-polarised): from 10 s (8 atoms, 432 k-points, 6 steps) to 17 min (64 atoms, 4×4×4 k-mesh, 7 steps) on 16 vCPUs (Intel Xeon), summing to 21 min.", "r²SCAN single point with band energies (8 atoms, 1,024 k-points, bands at 342 k-points, spin-polarised): 34 s on 16 vCPUs (Intel Xeon).", "The learned potential PET-OMat, relaxations of the shaken end members, with the choice of their supercell (64 atoms): 27 s on 4 vCPUs (AMD EPYC).", "icet and the learned potential PET-OMat, search for a special quasirandom structure, and its relaxation to start DFT from (64 atoms): 35 s on 4 vCPUs (AMD EPYC).", "Together these used 13 vCPU-hours.", "Its runs, timed or not, include those on its pure end members."]}}